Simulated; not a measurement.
{"formula": "YMn2Se4", "space_group": "Cmcm", "property": "magnetocrystalline anisotropy and orbital moments", "method": {"name": "r²SCAN with spin–orbit coupling, in the projected form, by second variation, summed by tetrahedra, without the spins' canting", "program": "dft", "known_error": "On 20 ferromagnetic metals in our tests, given their measured structures and orders, it had the measured easy direction for 16 and the anisotropy constant within a factor of two for 10, but another order can reverse its sign. r²SCAN has no unique form for spins that can tilt. On 60 random magnets with small cells, in the DFT code but with smearing, older PAW data and coarser k-meshes, the spin–orbit part in its multicollinear form, which we trust less, differed from the projected form's by a median of 21%, and had the other sign for 6."}, "notes": ["The anisotropy field is 2K/M, the magnetic hardness is √(K/μ₀M²), and the bound on the energy product is for a coercivity as large as that field.", "The anisotropy is for 0 K, and includes the dipolar energy. We haven't tested the orbital moments against measurements.", "An element's sites are numbered as they come in the structure.", "The remaining notes are on the crystal's structure and ground state.", "Without a U, r²SCAN can turn an insulating sulfide or selenide with moments into a metal, as r²SCAN did GaV₄S₈ in our tests, though most such metals had no gap in HSE06 either.", "r²SCAN can give a metal moments that are too large, or that the real one lacks, and can choose the wrong order."], "caution": "Some of these results are doubtful; see the notes after them.", "values": {"anisotropy_constant_MJ_per_m3": 0.11, "anisotropy_energy_meV_per_magnetic_atom": 0.055, "easy_axis": "a", "hard_axis": "b", "direction_is_clear_of_the_k_point_error": true, "anisotropy_field_T": 0.42, "magnetic_hardness_parameter": 0.56, "bound_on_the_energy_product_kJ_per_m3": 92, "spin_magnetisation_T": 0.68, "orbital_moments_μB": {"spins along a": {"Y": -0.002, "Mn": 0.016, "Se1": 0.01, "Se2": 0.007, "Se3": 0.009}, "spins along c": {"Y": -0.003, "Mn": 0.016, "Se1": 0.02, "Se2": 0.002, "Se3": 0.005}}}, "structure": {"cell": {"a": 3.865, "b": 12.644, "c": 12.604}, "sites": [["Y", "4c", 0, 0.1122, 0.25], ["Mn", "8f", 0, 0.3674, 0.066], ["Se", "4a", 0, 0, 0], ["Se", "4c", 0, 0.4483, 0.25], ["Se", "8f", 0, 0.2769, 0.6148]], "relaxed_in": "r²SCAN", "starting_structure": "a calculated one from the Alexandria database"}, "ground_state": {"method": "r²SCAN", "program": "dft", "energy_above_hull_meV_per_atom": 34, "magnetic_order": "ferromagnetic"}, "notes_on_the_results": {"notes": ["Spin–orbit coupling is added to the collinear state by second variation. In r²SCAN the spin moments within atomic spheres are Y 0.06, Mn 4.17, Se1 −0.03 μB.", "The easiest direction is a. Spins along c cost 0.055 meV per magnetic atom more, and along b, the hardest, 0.154. The barrier between the first two is K = 0.114 MJ/m³, to within about 0.019 from the k-points and how they are summed.", "In meV per magnetic atom, the energy along c less that along a is made of +0.0033 from spin–orbit coupling in second variation with smearing, +0.0144 from removing the smearing and +0.0370 from the dipolar fields between the atoms (without a sample's shape). Half the change in each element's spin–orbit energy is Y −0.0101, Mn +0.0319, Se −0.0119. That splits what two elements cause together equally between them, and would add up to the first part if second order were exact. Here the shares add up to +0.0099, which is far from it, so they are at best a rough guide to which element causes the anisotropy.", "Orbital moments are means over a site's atoms, projected on orthogonalised (Löwdin) atomic orbitals, in second variation, and positive where parallel to the atom's spin.", "The elements' parts nearly cancel, so second variation may be far off a self-consistent result.", "The dipolar part is summed over the spin density of the run without spin–orbit coupling. It leaves out each atom's field on itself, taking an atom to be all the points that lie nearest to it. With touching spheres as the atoms, it would be +0.0391 meV per magnetic atom, in place of +0.0370.", "In its projected form, r²SCAN sees the spin density only along the direction that is being tested, so a tilt of the spins away from that direction has no exchange field. Symmetry lets the spins cant when they lie along some of these directions. The projected form leaves out the energy of that canting, which can exceed the whole anisotropy, and reverse its sign.", "The finest k-mesh has 1,440 points. The directions' energies are summed on it by tetrahedra, which have no smearing but converge more slowly with the k-mesh. The density, the spin and orbital moments and the elements' shares have a Gaussian smearing of 0.1 eV. The PAW data and the cutoff, of 528 eV, are the defaults of the DFT code."]}, "run_times": {"this_property": ["r²SCAN single point (14 atoms, 180 k-points, spin-polarised): 48 s on 8 vCPUs (Intel Xeon).", "NumPy and SciPy, dipolar sum over the spin density: 10 s on 8 vCPUs (Intel Xeon).", "r²SCAN single point with force-theorem magnetic anisotropy, continued from the converged state (14 atoms, 180 k-points, 1,440-point k-mesh for the non-self-consistent bands, spin-polarised): 8.7 min on 8 vCPUs (Intel Xeon).", "Together these used 77 vCPU-minutes."]}}